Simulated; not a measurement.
{"formula": "C14H16N2O8Zn", "space_group": "P-1", "property": "orbital make-up of the electronic states", "method": {"name": "r²SCAN+rVV10, with Löwdin's projections of the states", "program": "our DFT code", "known_error": "In our tests on 61 crystals, our DFT code and VASP agreed within 0.05 eV on a centre and 1 point on a share nine times in ten, but another choice of orbitals often changes a share by 10 to 60% of itself, and typically moves a centre by 0.1 eV, or by 0.3 for an early metal's d and 0.7 for a metal's p."}, "notes": ["Our DFT code projects the states on free atoms' orbitals, made orthogonal by Löwdin's method, and our own script averages over energy, so counts and shares are approximate.", "A shell's centre is the mean energy of the middle 80% of its filled states, over all its element's atoms, and its marks are the means around their 10% and 90% points. Its count includes its share of the bonds, so a formally empty shell has one too.", "In our tests against measurement (in arXiv:1505.05245 and arXiv:2007.11150), r²SCAN put the d states of Zn and Cd 1.6 to 3.2 eV too high.", "Energies are from the valence-band top, and states are counted down to −12 eV, or −17 for Zn 3d. A shell may have gaps between its marks, so its centre is a mean and needn't be a level. Weight in a distant band can pull a mark far out, and the centre too.", "The shares of the highest filled and the lowest empty state are means over any states that are degenerate with them. Those within 0.3 eV can differ, since a flatter band nearby can outweigh that state.", "The rest of the states lies in shells that aren't named, such as most elements' outer s, or in no orbital, as between the atoms. Most metals' empty p shells aren't projected on, so their neighbours' counts and shares take in part of that weight.", "The remaining notes are on the crystal's structure and ground state.", "The gap in r²SCAN+rVV10 is typically 20 to 30% too narrow, by our tests."], "caution": "Some of these results are doubtful; see the notes after them.", "structure": {"cell": {"a": 5.315, "b": 7.014, "c": 9.787, "alpha": 88.05, "beta": 84.94, "gamma": 74.6}, "sites": [["N", "2i", 0.1411, 0.3222, 0.8315], ["H", "2i", 0.18, 0.8236, 0.4227], ["H", "2i", 0.2539, 0.0479, 0.4398], ["H", "2i", 0.2321, 0.5271, 0.098], ["H", "2i", 0.3473, 0.3842, 0.327], ["H", "2i", 0.3564, 0.794, 0.8485], ["H", "2i", 0.4363, 0.3058, 0.5163], ["H", "2i", 0.5134, 0.7945, 0.9825], ["H", "2i", 0.5146, 0.1797, 0.7547], ["Zn", "1a", 0, 0, 0], ["C", "2i", 0.0322, 0.4687, 0.57], ["C", "2i", 0.0403, 0.944, 0.6955], ["C", "2i", 0.09, 0.9816, 0.4351], ["C", "2i", 0.0959, 0.5539, 0.1883], ["C", "2i", 0.1528, 0.4797, 0.3169], ["C", "2i", 0.2803, 0.3504, 0.5972], ["C", "2i", 0.331, 0.2786, 0.7273], ["O", "2i", 0.1042, 1.0025, 0.1943], ["O", "2i", 0.1836, 0.2372, 0.9523], ["O", "2i", 0.2728, 0.8404, 0.6887], ["O", "2i", 0.3487, 0.782, 0.9503]], "relaxed_in": "r²SCAN+rVV10", "starting_structure": "a measured one from the Crystallography Open Database"}, "values": {"filled_shells": {"N 2p": {"electrons_per_atom": 2.4, "centre_eV": -6.96, "lower_mark_eV": -10.4, "upper_mark_eV": -2.8}, "H 1s": {"electrons_per_atom": 0.6, "centre_eV": -6.25, "lower_mark_eV": -9.6, "upper_mark_eV": -3.4}, "Zn 3d": {"electrons_per_atom": 10.0, "centre_eV": -4.16, "lower_mark_eV": -5.5, "upper_mark_eV": -2.3}, "C 2p": {"electrons_per_atom": 2.6, "centre_eV": -5.32, "lower_mark_eV": -9.3, "upper_mark_eV": -1.7}, "O 2p": {"electrons_per_atom": 4.8, "centre_eV": -3.48, "lower_mark_eV": -7.9, "upper_mark_eV": -0.8}}, "shares_within_0.3_eV_of_the_valence_band_top_percent": {"O 2p": 57, "C 2p": 26, "Zn 3d": 8, "N 2p": 7, "the rest": 2}, "shares_within_0.3_eV_of_the_conduction_band_bottom_percent": {"C 2p": 60, "N 2p": 24, "O 2p": 12, "H 1s": 1, "the rest": 4}, "shares_of_the_highest_filled_state_percent": {"O 2p": 61, "C 2p": 22, "Zn 3d": 10, "N 2p": 5, "the rest": 2}, "shares_of_the_lowest_empty_state_percent": {"C 2p": 58, "N 2p": 24, "O 2p": 12, "H 1s": 1, "Zn 3d": 1, "the rest": 4}}, "ground_state": {"method": "r²SCAN+rVV10", "program": "our DFT code", "energy_above_hull_meV_per_atom": 235, "magnetic_order": "none"}, "notes_on_the_results": {"notes": ["What a shell has below the lowest energy that is counted, as in the 2s bands of N, O and F, is left out, so its count can be short. That limit may run through a band here, so the marks and centres of N 2p may depend on it.", "The remaining notes are on the crystal's structure and ground state.", "Its volume ends 6% smaller than in the measured structure from which it began. The calculation leaves out thermal and zero-point expansion."]}, "run_times": {"this_property": ["Our DFT code, r²SCAN+rVV10 single point with density of states (41 atoms, 60 k-points, 528-point k-mesh for the density of states): 71 s on 16 vCPUs (AMD EPYC)."]}}